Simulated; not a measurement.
{"formula": "Sc4HfN5", "space_group": "Immm", "property": "optical response and colour of a metal", "method": {"name": "r²SCAN", "program": "dft", "known_error": "In our tests on 21 metals, its reflectance near 633 nm missed the measured one by 4 percentage points in the median, but by 19 to 28 in copper, TiN and AuAl₂, and in an earlier test by 38 in VN."}, "notes": ["The spectrum is that of independent particles, without local fields or spin–orbit coupling. The free electrons' damping isn't calculated, but taken as 0.1 eV. The transitions between bands are smeared by 0.1 eV, and their lifetimes, which would smooth peaks and dips, are left out.", "A reflectance is a flat surface's at normal incidence, and the colour is that of its mirror reflection in daylight. They and ε are means over polarisations. The film is free-standing and has that mean ε, and the sunlight is AM1.5G. The sphere is far smaller than the wavelength, and a value for a range is a mean over photon energy. The dip is the lowest clear local minimum from 390 to 750 nm, and its place is only rough.", "The lowest plasmon is taken as the first energy at which ε₁ rises through zero with an ε₂ under 2, or under 5 if that zero is sharp. The strongest peak of energy loss can lie far higher."], "values": {"unscreened_plasma_energy_of_free_electrons_eV": 4.49, "least_unscreened_plasma_energy_over_polarisations_eV": 4.14, "polarisation_of_plasmon_and_onset": "along b", "lowest_plasmon_eV": 1.66, "interband_onset_eV": null, "width_of_clear_window_above_plasmon_eV": 0.97, "reflectance_percent": {"450 nm": 24, "550 nm": 14, "633 nm": 5, "650 nm": 4}, "permittivity_at_633_nm": {"ε1": 2.5, "ε2": 0.35}, "dip_in_reflectance": {"wavelength_nm": 690, "reflectance_percent": 1}, "interband_ε2": {"0.5 eV": 4.4, "0.75 eV": 1.3, "1 eV": 0.54, "1.25 eV": 0.28, "1.5 eV": 0.16, "2 eV": 0.09, "3 eV": 4.0, "5 eV": 5.8}, "colour_CIELAB": {"L*": 43, "a*": -7, "b*": -22, "C*": 23}, "sunlight_absorbed_by_an_opaque_piece_percent": 53, "daylight_through_a_10_nm_film_percent": 92, "width_of_hyperbolic_range_eV": 0.0, "absorption_of_a_small_sphere_in_water_um2_per_um3": {"400 to 700 nm": 3.1, "700 to 1350 nm": 30}, "mean_interband_ε2_from_800_to_2500_nm": 0.95}, "structure": {"cell": {"a": 3.184, "b": 4.491, "c": 15.931}, "sites": [["Sc", "4i", 0, 0, 0.2014], ["Sc", "4i", 0, 0, 0.3979], ["Hf", "2a", 0, 0, 0], ["N", "2d", 0.5, 0, 0.5], ["N", "4j", 0.5, 0, 0.0974], ["N", "4j", 0.5, 0, 0.2998]], "relaxed_in": "r²SCAN", "starting_structure": "a calculated one from the Alexandria database"}, "ground_state": {"method": "r²SCAN", "program": "dft", "energy_above_hull_meV_per_atom": 6, "magnetic_order": "none"}, "notes_on_the_results": {"notes": ["The free electrons' plasma energy is 4.49 eV (4.6 along a, 4.7 along b and 4.1 along c). The plasmon is given for light polarised along b, where the crystal conducts best. With the transitions between bands, the lowest plasmon lies at 1.66 eV, where that polarisation's ε₁ rises through zero and ε₂, with the free electrons' part, is 0.56. By axis, the lowest plasmons are: 1.69 eV along a, 1.66 eV along b and 1.69 eV along c.", "For light polarised along b, the ε₂ of the transitions between bands is already over 1 at 0.3 eV, the lowest energy that is looked at, so no onset is given. But it falls under 1 higher up. Counting only energies below 5 eV, it stays there longest from 0.62 eV, and that stretch ends at 2.63 eV. It stays under 1 from the plasmon up to 2.63 eV, which is a clear window of 0.97 eV.", "Between 0.5 and 5 eV, a small sphere of it in water absorbs with its most prominent peak at 1.42 eV, where its cross-section for each volume is 161 μm² per μm³ and ε is −3.6 + 0.81i for the polarisation that absorbs most. The sphere's plasmon needs ε₁ near −3.5 and a small ε₂."]}, "run_times": {"this_property": ["r²SCAN single point with independent-particle optics (10 atoms, 560 k-points, 63 empty bands): 55 min on 4 vCPUs (AMD EPYC)."]}}